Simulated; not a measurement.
{"formula": "C3H5N5", "space_group": "P2_1/c", "property": "spin–orbit splittings at the band edges", "method": {"name": "r²SCAN with spin–orbit coupling", "program": "dft", "known_error": "In our tests on 11 semiconductors with no atom heavier than tellurium, r²SCAN's split-off energies were typically 5% under the measured ones (in Carrier and Wei, arXiv:cond-mat/0403409), while its gaps are usually too narrow, and its spin splittings have had only one test against measurement (Sakano et al., arXiv:1205.3005)."}, "notes": ["The bands, and so the gap, were made self-consistent with spin–orbit coupling, with no atom moved.", "The crystal has an inversion, which with time reversal keeps every level twofold, so no band's spins are split.", "Coordinates of k are in the reciprocal axes of the conventional cell.", "The remaining notes are on the crystal's structure and ground state.", "In a crystal of molecules, the gap in r²SCAN+rVV10 was typically 35 to 45% narrower than by G₀W₀ in our tests."], "values": {"r²SCAN_gap_without_the_coupling_eV": 3.97, "r²SCAN_gap_with_the_coupling_eV": 3.97, "valence_top_at": "near k = (0.33, 0, 0)", "conduction_bottom_at": "zone-boundary point k = (0, 0.5, 0)", "valence_spin_splitting_meV": 0, "valence_spin_splitting_coefficient_α_eV_Å": 0, "conduction_spin_splitting_meV": 0, "conduction_spin_splitting_coefficient_α_eV_Å": 0}, "structure": {"cell": {"a": 9.838, "b": 3.546, "c": 12.776, "beta": 100.03}, "sites": [["C", "4e", 0.1295, 0.209, 0.1299], ["C", "4e", 0.2969, 0.1748, 0.028], ["C", "4e", 0.3364, 0.547, 0.6958], ["H", "4e", 0.037, 0.7619, 0.7943], ["H", "4e", 0.0598, 0.5604, 0.9219], ["H", "4e", 0.2708, 0.171, 0.3724], ["H", "4e", 0.4055, 0.6772, 0.7619], ["H", "4e", 0.4344, 0.1448, 0.9244], ["N", "4e", 0.0027, 0.1867, 0.641], ["N", "4e", 0.1694, 0.2141, 0.5372], ["N", "4e", 0.2109, 0.0377, 0.2134], ["N", "4e", 0.3383, 0.2286, 0.9355], ["N", "4e", 0.3873, 0.0102, 0.1078]], "relaxed_in": "r²SCAN+rVV10", "starting_structure": "a measured one from the Crystallography Open Database"}, "ground_state": {"method": "r²SCAN+rVV10", "program": "dft", "energy_above_hull_meV_per_atom": 47, "magnetic_order": "none"}, "notes_on_the_results": {"notes": ["Without the coupling, neither edge is a threefold level that lies clear of the other bands, so no split-off energy is given.", "The remaining notes are on the crystal's structure and ground state.", "Its volume ends 6% smaller than in the measured structure from which it began. The calculation leaves out thermal and zero-point expansion."]}, "run_times": {"this_property": ["r²SCAN single point, 2 runs (52 atoms): 5 s (24 k-points) and 14 s (96 k-points) on 16 vCPUs (Intel Xeon).", "r²SCAN single point with band energies, 2 runs (52 atoms, 24 k-points): 9 s (bands at 27 k-points) and 15 s (bands at 53 k-points) on 16 vCPUs (Intel Xeon).", "r²SCAN+SOC single point with band energies (52 atoms, 24 k-points, with a search for the band edges over many further k-points): 14 s on 16 vCPUs (Intel Xeon).", "Together these used 15 vCPU-minutes."]}}